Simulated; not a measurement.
{"material": "amorphous Ge₄₄Se₃₅Te₂₁", "nominal_atomic_percent": {"Ge": 44.0, "Se": 35.0, "Te": 21.0}, "how_its_cells_were_made": "A learned potential (a NEP) cooled 6 melts of about 100 atoms (starting temperature 1200 K) at 0.7 K/ps, under 0.3 GPa, and another, PET-MAD, annealed them. VASP, in r²SCAN+rVV10 without spin, then relaxed each glass's atoms and volume at 0 K. The melts were cooled under a load, which was chosen to bring six trial glasses near their measured densities. So fast a quench leaves more disorder than a real glass has, and the composition may really crystallise or unmix.", "cell": "Number 5 of 6. One cell's values scatter about the glass's.", "atoms_in_the_cell": {"Ge": 44, "Se": 35, "Te": 21}, "structure": {"method": "A learned potential's quench, last relaxed in r²SCAN+rVV10 by our DFT code.", "cubic_cell_side_angstrom": 14.327, "positions_angstrom": {"Ge": [[3.46, 1.87, 11.53], [7.87, 10.67, 0.66], [10.28, 12.07, 9.74], [4.78, 6.29, 13.1], [0.69, 5.99, 13.1], [3.87, 4.24, 14.21], [4.39, 12.94, 10.82], [13.11, 4.1, 4.66], [13.89, 8.81, 6.31], [9.89, 4.12, 3.12], [11.33, 0.21, 13.26], [10.75, 6.57, 3.07], [4.89, 3.91, 8.94], [11.18, 3.47, 10.69], [0.48, 12.36, 7.3], [9.03, 14.21, 4.35], [1.79, 0.32, 12.57], [8.25, 13.03, 6.38], [4.1, 1.17, 1.38], [1.04, 0.68, 5.09], [9.82, 12.86, 2.46], [2.9, 9.0, 13.59], [1.61, 7.82, 5.38], [8.84, 8.95, 7.62], [11.3, 6.85, 9.85], [2.57, 4.26, 5.72], [14.15, 5.56, 7.86], [7.96, 6.41, 6.25], [13.02, 7.73, 2.98], [13.25, 0.22, 9.78], [10.36, 9.76, 10.92], [3.92, 13.26, 6.4], [7.51, 5.11, 10.21], [5.71, 9.4, 10.88], [1.31, 11.22, 3.84], [11.36, 9.95, 1.07], [14.23, 8.76, 1.02], [9.65, 0.15, 9.49], [11.82, 6.75, 13.86], [6.27, 4.04, 4.07], [6.07, 11.91, 5.74], [7.13, 7.52, 3.13], [6.08, 13.6, 2.16], [11.91, 1.16, 2.51]], "Se": [[5.88, 6.11, 8.76], [3.17, 7.23, 11.68], [10.56, 5.83, 12.08], [5.04, 2.24, 13.39], [1.95, 0.17, 0.57], [2.5, 11.27, 6.83], [6.27, 11.46, 3.38], [2.22, 12.47, 11.72], [5.76, 6.38, 4.94], [4.33, 0.68, 9.68], [13.12, 5.22, 0.63], [12.54, 12.44, 10.57], [9.32, 7.83, 4.57], [8.2, 8.96, 10.09], [12.51, 6.86, 6.69], [9.74, 10.58, 2.9], [6.1, 13.35, 12.37], [7.06, 0.99, 3.66], [10.06, 7.71, 0.91], [3.01, 3.95, 10.47], [12.99, 9.77, 4.34], [1.66, 3.74, 13.58], [13.12, 8.62, 13.16], [5.11, 11.26, 9.37], [7.84, 0.46, 7.99], [11.58, 1.36, 8.51], [12.14, 13.2, 1.88], [6.7, 2.9, 10.12], [8.17, 13.25, 0.72], [10.92, 1.29, 4.68], [13.62, 13.25, 5.45], [0.98, 14.29, 8.66], [9.7, 4.87, 9.08], [1.78, 7.24, 0.7], [13.46, 5.5, 10.1]], "Te": [[0.89, 11.13, 1.05], [8.85, 3.96, 5.61], [3.03, 13.58, 3.79], [3.21, 9.14, 3.93], [13.75, 1.54, 11.99], [2.38, 6.42, 7.52], [3.75, 3.98, 2.45], [10.24, 11.48, 7.11], [5.7, 10.94, 13.25], [5.22, 8.15, 0.58], [9.3, 1.46, 11.74], [0.22, 3.15, 6.84], [4.64, 2.83, 6.6], [7.32, 6.28, 12.52], [7.67, 5.06, 1.89], [6.38, 9.47, 6.63], [10.01, 11.08, 13.25], [13.59, 10.28, 8.42], [10.59, 2.24, 0.58], [0.63, 5.99, 3.69], [14.29, 2.19, 2.98]]}}, "density": {"method": "The volume that VASP's r²SCAN+rVV10 gave after the learned potential's quench.", "known_error": "It was about 4% under the measured density in 32 chalcogenide glasses and films.", "g_per_cm3": 4.88}, "thermal_conductivity": {"method": "Calculated by the harmonic theory of Allen and Feldman, in r²SCAN+rVV10 without spin, by our plane-wave PAW DFT code. That relaxed the cell's atoms again at its volume, to 0.003 eV/Å, and found its force constants by perturbation theory, at 300 eV and Γ. They were interpolated to 4×4×4 wavevectors, with the long-ranged forces of the Born charges. A mode's diffusivity sums its couplings to the others by the heat flux, and we gave that sum's delta function a Gaussian's standard deviation of 0.37 meV, which is four spacings of the lower half of the modes. The modes have Bose–Einstein statistics, and the structure is frozen at every temperature. Anharmonicity, the long free paths of sound waves, any electrons' heat and a film's interfaces are left out.", "known_error": "It usually reads low, and it failed its check on changes. For about 35 chalcogenide glasses and films at room temperature, it gave a median of about 0.75 of the measured value, and 0.6 to 1.15 for eight in ten. Most bulk selenides read about 0.7, as did Ge₂Sb₂Te₅, the best-measured film, while one laboratory's films and two Te-rich glasses mostly read high. It followed the changes among bulk Ge–Ga–Se glasses, but among like tellurides it did worse than assuming none. Other temperatures are unchecked, and many such glasses soften or crystallise below 600 K.", "at_300_k_w_per_m_k": 0.16, "along_x_y_and_z_at_300_k_w_per_m_k": [0.16, 0.155, 0.164], "by_temperature_w_per_m_k": {"100 K": 0.145, "150 K": 0.153, "200 K": 0.157, "250 K": 0.159, "300 K": 0.16, "400 K": 0.161, "500 K": 0.161, "600 K": 0.161}}, "dielectric_response": {"method": "Perturbation theory in r²SCAN+rVV10 by our DFT code, on one shifted k-point, with the ions' part from the harmonic modes at Γ. One soft mode can dominate that part in a cell.", "known_error": "These weren't checked against measurements, and defect levels in a quenched cell's gap can inflate them. In 99 chalcogenide cells the electronic constant was a median 6% above that of a method in VASP, and the static one 9%. In this cell, the program warned that the k-points may be too few for this response.", "electronic_dielectric_constant": 12.1, "static_dielectric_constant": 23.8, "mean_born_charges_e": {"Ge": 2.15, "Se": -1.9, "Te": -1.33}}, "run_times": ["r²SCAN+rVV10 relaxation, perturbation theory with a field and Allen–Feldman sums in our DFT code (100 atoms): 1,000 s on 16 vCPUs (AMD EPYC)."]}